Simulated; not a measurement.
{"formula": "SnSb11", "space_group": "P3m1", "property": "electric field gradients and quadrupole couplings", "method": {"name": "r²SCAN+rVV10", "program": "dft", "known_error": "In our tests on 74 crystals, 83 quadrupole couplings of various elements lay typically 10% from the measured ones, and within 25% four times in five, though small ones can be far off."}, "notes": ["The gradients are for atoms at rest. Vzz is the tensor's principal value of largest size. A coupling is the size of eQVzz/h, for the isotope's tabulated quadrupole moment Q (Stone, IAEA, INDC(NDS)-0833, 2021). A site's number counts its element's sites in the structure's order.", "Spin–orbit coupling is left out, which can move the gradients at and beside Sn and Sb. In our tests it moved some heavy elements' by next to nothing, and Bi's in Bi₂Se₃ by over half."], "caution": "Some of these results are doubtful; see the notes after them.", "values": {"sites": {"Sn": {"Vzz_1e21_V_per_m2": null}, "Sb1": {"Vzz_1e21_V_per_m2": -3.38, "asymmetry": 0.0, "Vzz_axis": "along c", "isotope": "121Sb", "quadrupole_coupling_size_MHz": 44.3, "highest_NQR_line_MHz": 13.3}, "Sb2": {"Vzz_1e21_V_per_m2": -4.39, "asymmetry": 0.0, "Vzz_axis": "along c", "isotope": "121Sb", "quadrupole_coupling_size_MHz": 57.7, "highest_NQR_line_MHz": 17.3}, "Sb3": {"Vzz_1e21_V_per_m2": -3.69, "asymmetry": 0.0, "Vzz_axis": "along c", "isotope": "121Sb", "quadrupole_coupling_size_MHz": 48.5, "highest_NQR_line_MHz": 14.6}, "Sb4": {"Vzz_1e21_V_per_m2": 4.22, "asymmetry": 0.0, "Vzz_axis": "along c", "isotope": "121Sb", "quadrupole_coupling_size_MHz": 55.4, "highest_NQR_line_MHz": 16.6}, "Sb5": {"Vzz_1e21_V_per_m2": -3.97, "asymmetry": 0.0, "Vzz_axis": "along c", "isotope": "121Sb", "quadrupole_coupling_size_MHz": 52.1, "highest_NQR_line_MHz": 15.6}, "Sb6": {"Vzz_1e21_V_per_m2": -4.28, "asymmetry": 0.0, "Vzz_axis": "along c", "isotope": "121Sb", "quadrupole_coupling_size_MHz": 56.2, "highest_NQR_line_MHz": 16.8}, "Sb7": {"Vzz_1e21_V_per_m2": -5.07, "asymmetry": 0.0, "Vzz_axis": "along c", "isotope": "121Sb", "quadrupole_coupling_size_MHz": 66.5, "highest_NQR_line_MHz": 20.0}, "Sb8": {"Vzz_1e21_V_per_m2": -2.33, "asymmetry": 0.0, "Vzz_axis": "along c", "isotope": "121Sb", "quadrupole_coupling_size_MHz": 30.5, "highest_NQR_line_MHz": 9.16}, "Sb9": {"Vzz_1e21_V_per_m2": -4.32, "asymmetry": 0.0, "Vzz_axis": "along c", "isotope": "121Sb", "quadrupole_coupling_size_MHz": 56.7, "highest_NQR_line_MHz": 17.0}, "Sb10": {"Vzz_1e21_V_per_m2": -4.37, "asymmetry": 0.0, "Vzz_axis": "along c", "isotope": "121Sb", "quadrupole_coupling_size_MHz": 57.3, "highest_NQR_line_MHz": 17.2}, "Sb11": {"Vzz_1e21_V_per_m2": -3.89, "asymmetry": 0.0, "Vzz_axis": "along c", "isotope": "121Sb", "quadrupole_coupling_size_MHz": 51.0, "highest_NQR_line_MHz": 15.3}}}, "structure": {"cell": {"a": 4.291, "c": 22.891}, "sites": [["Sn", "1a", 0, 0, 0], ["Sb", "1a", 0, 0, 0.2324], ["Sb", "1a", 0, 0, 0.5006], ["Sb", "1a", 0, 0, 0.7346], ["Sb", "1b", "1/3", "2/3", 0.064], ["Sb", "1b", "1/3", "2/3", 0.3334], ["Sb", "1b", "1/3", "2/3", 0.5678], ["Sb", "1b", "1/3", "2/3", 0.8342], ["Sb", "1c", "2/3", "1/3", 0.1648], ["Sb", "1c", "2/3", "1/3", 0.4007], ["Sb", "1c", "2/3", "1/3", 0.6673], ["Sb", "1c", "2/3", "1/3", 0.9023]], "relaxed_in": "r²SCAN+rVV10", "starting_structure": "a guess, made by putting other elements into another crystal's structure, and relaxing or resizing it with learned potentials"}, "ground_state": {"method": "r²SCAN+rVV10", "program": "dft", "energy_above_hull_meV_per_atom": 6, "magnetic_order": "none"}, "notes_on_the_results": {"notes": ["In 10²¹ V/m², Vzz comes out as −0.47 (asymmetry 0.00) at Sn. That isn't given as a value, since it changes much with the k-points.", "At Sb2, a coarser mesh of k-points changes the gradient by 6%.", "At Sb3, a coarser mesh of k-points changes the gradient by 8%.", "At Sb4, a coarser mesh of k-points changes the gradient by 10%.", "At Sb5, a coarser mesh of k-points changes the gradient by 8%.", "At Sb7, a coarser mesh of k-points changes the gradient by 6%.", "At Sb9, a coarser mesh of k-points changes the gradient by 9%.", "At Sb11, a coarser mesh of k-points changes the gradient by 5%.", "By Löwdin's projections, Sb10's p orbital along the axis of Vzz holds 1.11 electrons, and the two across it 1.04 each on average; Sb2's p orbital along the axis of Vzz holds 1.11 electrons, and the two across it 1.04 each on average; Sb7's p orbital along the axis of Vzz holds 1.12 electrons, and the two across it 1.04 each on average. These counts move charge from anions to cations, so they compare only between sites with like neighbours, and to about 0.03 electron. In our tests an imbalance of under 0.2 electron followed the gradient poorly."]}, "run_times": {"this_property": ["r²SCAN+rVV10 single point with electric field gradients, 2 runs (12 atoms): 19 s (288 k-points) and 23 s (576 k-points) on 16 vCPUs (AMD EPYC).", "r²SCAN+rVV10 single point (12 atoms, 288 k-points): 20 s on 16 vCPUs (AMD EPYC).", "Together these used 17 vCPU-minutes."]}}